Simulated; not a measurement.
{"formula": "La2AgZn4Ge3", "space_group": "P-4m2", "property": "optical response and colour of a metal", "method": {"name": "r²SCAN", "program": "dft", "known_error": "In our tests on 21 metals, its reflectance near 633 nm missed the measured one by 4 percentage points in the median, but by 19 to 28 in copper, TiN and AuAl₂, and in an earlier test by 38 in VN."}, "notes": ["The spectrum is that of independent particles, without local fields or spin–orbit coupling. The free electrons' damping isn't calculated, but taken as 0.1 eV. The transitions between bands are smeared by 0.1 eV, and their lifetimes, which would smooth peaks and dips, are left out.", "A reflectance is a flat surface's at normal incidence, and the colour is that of its mirror reflection in daylight. They and ε are means over polarisations. The film is free-standing and has that mean ε, and the sunlight is AM1.5G. The sphere is far smaller than the wavelength, and a value for a range is a mean over photon energy.", "r²SCAN misplaces the f levels of La, so the transitions from or to them are unreliable.", "The lowest plasmon is taken as the first energy at which ε₁ rises through zero with an ε₂ under 2, or under 5 if that zero is sharp. The strongest peak of energy loss can lie far higher. Over 8 eV ε₁ often grazes zero, so the plasmon can be many eV wide, and another zero could have counted. Its energy hasn't been tested against measurement."], "structure": {"cell": {"a": 4.321, "c": 10.58}, "sites": [["La", "2g", 0, 0.5, 0.2521], ["Ag", "1a", 0, 0, 0], ["Zn", "1c", 0.5, 0.5, 0.5], ["Zn", "1d", 0, 0, 0.5], ["Zn", "2g", 0, 0.5, 0.8685], ["Ge", "1b", 0.5, 0.5, 0], ["Ge", "2g", 0, 0.5, 0.6354]], "relaxed_in": "r²SCAN", "starting_structure": "a calculated one from the Alexandria database"}, "values": {"unscreened_plasma_energy_of_free_electrons_eV": 2.97, "least_unscreened_plasma_energy_over_polarisations_eV": 1.36, "polarisation_of_plasmon_and_onset": "across c", "lowest_plasmon_eV": 13.28, "interband_onset_eV": null, "reflectance_percent": {"450 nm": 54, "550 nm": 55, "633 nm": 55, "650 nm": 55}, "permittivity_at_633_nm": {"ε1": 4.5, "ε2": 25}, "interband_ε2": {"0.5 eV": 42, "0.75 eV": 29, "1 eV": 35, "1.25 eV": 27, "1.5 eV": 26, "2 eV": 24, "3 eV": 20, "5 eV": 7.3}, "colour_CIELAB": {"L*": 79, "a*": 0, "b*": 0, "C*": 1}, "sunlight_absorbed_by_an_opaque_piece_percent": 44, "daylight_through_a_10_nm_film_percent": 18, "width_of_hyperbolic_range_eV": 0.0, "absorption_of_a_small_sphere_in_water_um2_per_um3": {"400 to 700 nm": 12, "700 to 1350 nm": 4.3}, "mean_interband_ε2_from_800_to_2500_nm": 31}, "ground_state": {"method": "r²SCAN", "program": "dft", "energy_above_hull_meV_per_atom": 26, "magnetic_order": "none"}, "notes_on_the_results": {"notes": ["The free electrons' plasma energy is 2.97 eV (3.5 across c and 1.4 along c). The plasmon is given for light polarised across c, where the crystal conducts best. That polarisation's ε₁ first rises through zero at 0.74 eV, but with an ε₂ of 30 that is too damped to count as a plasmon. The lowest zero that is sharp, or has little loss, is the plasmon at 13.28 eV.", "For light polarised across c, the ε₂ of the transitions between bands is already over 1 at 0.3 eV, the lowest energy that is looked at, so no onset is given. A clear window, in which it stays under 1 just above the plasmon, is looked for only where the plasmon lies under 5 eV.", "At 633 nm, by axis, ε is 7.4 + 24i across c and −1.3 + 26i along c. Depending on the polarisation, it reflects 53% across c and 59% along c, a contrast of 6 points.", "The absorption of a small sphere of it in water has no strong, clear peak between 0.5 and 5 eV, but rises to 73 μm² per μm³ by 5 eV. The sphere's plasmon needs ε₁ near −3.5 and a small ε₂.", "From 1.84 eV to 2.93 eV, ε₁ is negative for one polarisation and positive for another, and that is the widest of several such stretches. But to count as hyperbolic it has to be larger in size than ε₂ in both, and no such range is 0.05 eV wide. Within that stretch it comes nearest at 2.46 eV, where ε is 2.8 + 24i across c and −2.4 + 20i along c."]}, "run_times": {"this_property": ["r²SCAN single point with independent-particle optics (10 atoms, 294 k-points, 147-point k-mesh for the optics, 149 bands, k·p interpolation between the k-points): 80 s on 4 vCPUs (AMD EPYC)."]}}